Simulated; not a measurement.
{"formula": "Na4OBr2", "space_group": "I4/mmm", "property": "electronic permittivity and Born charges", "method": {"name": "HSE06 perturbation theory, with the ions held, on the structure from r²SCAN", "program": "dft", "known_error": "In our tests of HSE06 on 19 crystals without moments, the electronic permittivity was typically 2% from the measured one, and at worst 35% too low."}, "notes": ["The indices and the reflectance, at normal incidence, hold well below the gap and above the vibrations, and the polarisability is by Clausius and Mossotti's relation. A single permittivity is a mean over directions, and the single index and the reflectance follow from the mean electronic permittivity. The principal indices are listed lowest first, and the birefringence is their spread.", "Tensors have x along a and y in the plane of a and b, and a Born tensor is that of the atom at its site's listed position, with a row for each direction of the field. An element's sites are numbered in the structure's order.", "The structure's stability wasn't tested in HSE06.", "The remaining notes are on the crystal's structure and ground state.", "The gap in r²SCAN is typically 20 to 30% too narrow, by our tests."], "structure": {"cell": {"a": 4.484, "c": 14.853}, "sites": [["Na", "4c", 0, 0.5, 0], ["Na", "4e", 0, 0, 0.1521], ["O", "2a", 0, 0, 0], ["Br", "4e", 0, 0, 0.3495]], "relaxed_in": "r²SCAN", "starting_structure": "a measured one from the Crystallography Open Database"}, "values": {"electronic_permittivity": 2.73, "refractive_index": 1.65, "principal_refractive_indices": [1.653, 1.653, 1.653], "birefringence": 0.001, "reflectance_below_the_gap": 0.061, "electronic_polarisability_Å3_per_formula_unit": 13.1, "electronic_permittivity_tensor": [[2.73, 0, 0], [0, 2.73, 0], [0, 0, 2.73]], "born_charges_e": [{"site": "Na1", "mean": 1.01, "tensor": [[1.12, 0, 0], [0, 0.86, 0], [0, 0, 1.06]]}, {"site": "Na2", "mean": 1.1, "tensor": [[1.13, 0, 0], [0, 1.13, 0], [0, 0, 1.04]]}, {"site": "O", "mean": -1.9, "tensor": [[-1.93, 0, 0], [0, -1.93, 0], [0, 0, -1.85]]}, {"site": "Br", "mean": -1.17, "tensor": [[-1.16, 0, 0], [0, -1.16, 0], [0, 0, -1.17]]}]}, "ground_state": {"method": "r²SCAN", "program": "dft", "energy_above_hull_meV_per_atom": 1, "magnetic_order": "none"}, "run_times": {"this_property": ["HSE06 single point (7 atoms, 32 k-points): 8 s on 16 vCPUs (AMD EPYC).", "HSE06 DFPT permittivity and Born charges with their ground state (7 atoms, 32 k-points, 64-point k-mesh for the field's response in a reduced basis, 672-point k-mesh for the sum of the electric susceptibility, 3×3×3 k-mesh for the exact exchange in that response): 14 min on 32 vCPUs (AMD EPYC).", "Together these used 7.2 vCPU-hours."]}}